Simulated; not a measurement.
{"formula": "BaTiN2", "space_group": "P4/nmm", "property": "lattice thermal conductivity", "of": {"temperature_K": 600}, "method": {"name": "the phonons' Boltzmann equation with three-phonon, four-phonon and isotope scattering, and wave-like tunnelling between branches, on forces from r²SCAN", "program": "The DFT code, phono3py 4.13 and FourPhonon 1.3, with our own scripts for the force constants", "known_error": "In our test of r²SCAN near 300 K on 44 crystals that are bonded in three dimensions, it lay typically 13% above single crystals' measured values and 50% above polycrystals', and one in ten was off by a factor of 2."}, "notes": ["The crystal is taken as perfectly ordered, and any mixing of its elements on one kind of site, as in a solid solution, would usually lower the conductivity, and greatly if their masses differ widely.", "The conductivity is a mean over directions, for the perfect lattice as it is at 0 K, whether or not that survives to this temperature.", "The force constants were fitted to the forces in 90 randomly displaced supercells, with Born charges found by perturbation theory with r²SCAN.", "The strongest bonds set the cubic forces' share, which says little of a loosely held atom.", "The carriers' medians are weighted by the heat that each mode carries, and that of the free path needn't be the product of the other two. These medians follow whichever modes still carry the heat, so more scattering can raise them.", "Branches are counted from the lowest at each wavevector.", "The phonons' mesh has 1,183 wavevectors, and a listed mode's share of the heat is that of all its equivalent wavevectors together. The modes nearest Γ also stand for the longer waves that the mesh misses, so their shares, and those of the lowest frequencies, depend on the mesh.", "Tunnelling between branches is in the conductivity, and is left out of the shares of the heat and of the medians.", "The grains' walls are taken to scatter every phonon. The values by axis within one grain have the bulk crystal's tunnelling.", "Wavevectors q are in the reciprocal axes of the conventional cell."], "values": {"conductivity_W_per_m_K": 4.7, "conductivity_by_axis_W_per_m_K": {"a": 5.3, "b": 5.3, "c": 3.5}, "isotopically_pure_conductivity_W_per_m_K": 4.7, "conductivity_in_100_nm_grains_W_per_m_K": 3.6, "conductivity_by_axis_within_one_100_nm_grain_W_per_m_K": {"a": 4.2, "b": 4.2, "c": 2.4}, "frequency_below_which_heat_is_carried_in_100_nm_grains_cm-1": {"50%": 97, "90%": 488}, "percent_of_heat_by_the_lowest_three_branches_in_100_nm_grains": 42, "lattice_thermal_diffusivity_mm2_per_s": 1.9, "isochoric_heat_capacity_MJ_per_m3_K": 2.43, "heat_carriers": {"median_free_path_nm": 11, "median_speed_km_per_s": 2.8, "median_lifetime_ps": 5.0, "percent_of_heat_capacity_that_carries_half_the_heat": 2.2}, "frequency_below_which_heat_is_carried_cm-1": {"50%": 72, "90%": 454}, "percent_of_heat_by_frequency_cm-1": {"0 to 100": 62, "100 to 200": 12, "200 to 300": 5, "300 to 400": 7, "400 to 500": 7, "500 to 600": 4, "over 600": 3}, "percent_of_heat_by_branch": {"1": 23, "2": 16, "3": 16, "4": 5, "5": 6, "6": 2, "7 to 24": 32}, "modes_that_carry_the_most_heat": [{"branch": 1, "at": "q = (1/13, 0, 0)", "equivalent_wavevectors": 4, "frequency_cm-1": 17, "speed_km_per_s": 2.8, "lifetime_ps": 120, "percent_of_heat": 4.3}, {"branch": 3, "at": "q = (1/13, 0, 1/7)", "equivalent_wavevectors": 8, "frequency_cm-1": 45, "speed_km_per_s": 5.0, "lifetime_ps": 17, "percent_of_heat": 3.4}, {"branch": 3, "at": "q = (1/13, 0, 0)", "equivalent_wavevectors": 4, "frequency_cm-1": 37, "speed_km_per_s": 5.4, "lifetime_ps": 24, "percent_of_heat": 3.3}, {"branch": 1, "at": "q = (0, 0, 1/7)", "equivalent_wavevectors": 2, "frequency_cm-1": 15, "speed_km_per_s": 2.5, "lifetime_ps": 180, "percent_of_heat": 2.4}, {"branch": 2, "at": "q = (0, 0, 1/7)", "equivalent_wavevectors": 2, "frequency_cm-1": 15, "speed_km_per_s": 2.5, "lifetime_ps": 180, "percent_of_heat": 2.4}, {"branch": 2, "at": "q = (1/13, 0, 1/7)", "equivalent_wavevectors": 8, "frequency_cm-1": 33, "speed_km_per_s": 3.7, "lifetime_ps": 17, "percent_of_heat": 1.8}, {"branch": 2, "at": "q = (1/13, 0, 0)", "equivalent_wavevectors": 4, "frequency_cm-1": 29, "speed_km_per_s": 4.0, "lifetime_ps": 21, "percent_of_heat": 1.6}, {"branch": 2, "at": "q = (1/13, 1/13, 0)", "equivalent_wavevectors": 4, "frequency_cm-1": 24, "speed_km_per_s": 2.8, "lifetime_ps": 50, "percent_of_heat": 1.6}], "heat_capacity_weighted_anharmonic_linewidth_percent_of_frequency": 3.7, "cubic_forces_at_classical_thermal_displacements_percent_of_harmonic": 20, "four_phonon_percent_of_heat_carrying_phonons_scattering": 10, "tunnelling_percent_of_conductivity": 6}, "structure": {"origin_choice": 2, "cell": {"a": 3.985, "c": 8.04}, "sites": [["Ba", "2c", 0.25, 0.25, 0.3309], ["Ti", "2c", 0.25, 0.25, 0.9207], ["N", "2a", 0.75, 0.25, 0], ["N", "2c", 0.25, 0.25, 0.6953]], "relaxed_in": "r²SCAN", "starting_structure": "a calculated one, made by putting other elements into a structure from the Materials Project or the Crystallography Open Database and relaxing it with the learned potential PET-OMat"}, "ground_state": {"method": "r²SCAN", "program": "dft", "energy_above_hull_meV_per_atom": 0, "magnetic_order": "none"}, "notes_on_the_results": {"notes": ["The conductivity would be 11% higher without four-phonon scattering, and 1% lower in the relaxation-time approximation.", "Our own correction for the longest sound waves, which phono3py's mesh samples poorly, gives 10% of the conductivity.", "Tunnelling isn't calculated again for the mean values without four-phonon scattering, with one isotope of each element and in grains, but is held at 0.29 W/(m K).", "By the fitted force constants, the lowest optical mode at Γ is 81 cm⁻¹, moving the atoms mostly perpendicular to c, with 96% of its kinetic energy on Ba; and the lowest mode of the waves that double the cell, at Z, is 46 cm⁻¹, moving the atoms mostly perpendicular to c, with 54% of its kinetic energy on Ba, 29% on Ti and 17% on N.", "A separate calculation of its harmonic spectrum, by frozen waves, found no imaginary mode at its own wavevectors.", "The remaining notes are on the crystal's structure and ground state.", "At its size, the gap in r²SCAN is typically 20 to 40% too narrow, by our tests, and can be under half the real one."]}, "run_times": {"this_property": ["Drawing of randomly displaced supercells: 1 s on 4 vCPUs (Intel Xeon).", "r²SCAN single point, 80 runs: from 12 s (24 atoms, 12 k-points) to 31 s (40 atoms, 2×2×2 k-mesh) on 4 vCPUs (AMD EPYC), summing to 29 min.", "r²SCAN single point, 14 runs: from 10 s (40 atoms, 12 k-points) to 18 s (40 atoms, 3×3×3 k-mesh) on 16 vCPUs (AMD EPYC), summing to 3.1 min.", "r²SCAN DFPT permittivity and Born charges with their ground state (8 atoms, 192 k-points, further k-points of its own for the field's response): 24 s on 16 vCPUs (AMD EPYC).", "phono3py and FourPhonon, phonon Boltzmann transport with three-phonon scattering and randomly sampled four-phonon processes, after a fit of force constants to given forces (8 atoms, 1,183 three-phonon q-points): 2.5 min on 16 vCPUs (Intel Xeon).", "Together these used 3.6 vCPU-hours."]}}